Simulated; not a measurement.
{"series": "Si2H6* + F* → SiH3SiH2* + HF* on Mo(110)", "what_changes": "the layer that covers the face", "about": "These values are gathered from the members' own records, and the series may have further members that aren't given here. A pair of members is compared in the methods that have both. The methods disagree on it if two put it in opposite orders, each by more than any stated margin, and it's otherwise too close to tell if one is within that margin. Signs are counted likewise. A percentage is null where the mean size is within the margin. Agreement between methods doesn't show that they're right.", "quantities": [{"quantity": "the top above the reactants, in eV", "methods_and_checks": ["Plane-wave PAW DFT. rev-vdW-DF2 made the structures and vibrations, from starts that learned potentials proposed, and r²SCAN+rVV10, optB88-vdW and RPBE are single points on those structures. optB88-vdW is close kin to rev-vdW-DF2, so their agreement shows little. RPBE has no dispersion, so it binds large fragments too weakly, to the slab and to each other. A star marks what is adsorbed. Energies are electronic, with no zero-point energy unless they say so. PET-MAD ran with D3 dispersion. A covered cell keeps its whole layer, and no barrier to getting through that is counted. Against 15 barriers of small molecules on Ru, Rh, Ir and NiAl, derived from measurements (three are those of functionals that match molecular beams, one of them RPBE), the mean absolute error was 0.41 eV (46% of the mean size) in rev-vdW-DF2, 0.50 (55%) in r²SCAN+rVV10, 0.35 (39%) in optB88-vdW and 0.16 (18%) in RPBE. On average rev-vdW-DF2 put the 7 from the gas 0.56 eV (77%) too low, the 5 splittings on the surface 0.29 eV (31%) too low and the 3 recombinations 0.28 eV (22%) too high. In rev-vdW-DF2, 29 differences between them of over 0.2 eV (0.87 on average) were 58% off, and 86% had the right sign. So rev-vdW-DF2 missed our pass mark (0.2 eV and 25%, with differences under 50% off and 85% right in sign). RPBE met it. Trends between faces are barely tested. No measured case had a halogen, a precursor or a large ligand, or was on Mo or a silicide. That check is of clean faces. Among spectators only two values were checked, water's binding among O on Ru and CO's barrier to burning among O on Rh (with 0.44 of a layer, against the measured 0.5), and the mean absolute error was 0.18 eV (20% of the mean size) in rev-vdW-DF2, 0.33 (37%) in r²SCAN+rVV10, 0.18 (21%) in optB88-vdW and 0.27 (30%) in RPBE. These are too few for a pass."], "members": [{"member": "F*, 8 in the cell, or 7.1 a nm²", "note": "Its own record lists doubts. ", "rev-vdW-DF2": 1.26, "r²SCAN+rVV10": 1.42, "optB88-vdW": 1.3, "RPBE": 1.28}, {"member": "F*, 12 in the cell, or 10.7 a nm²", "note": "Its own record lists doubts. ", "rev-vdW-DF2": 0.92, "r²SCAN+rVV10": 0.92, "optB88-vdW": 1.08, "RPBE": 1.06}], "agreement": {"margin": 0.05, "all methods but RPBE": {"on_each_member's_sign": {"agree": 2, "disagree": 0}, "on_each_pair's_order": {"agree": 1, "disagree": 0}}, "all methods": {"on_each_member's_sign": {"agree": 2, "disagree": 0}, "on_each_pair's_order": {"agree": 1, "disagree": 0}}, "r²SCAN+rVV10 against rev-vdW-DF2": {"on_each_member's_sign": {"agree": 2, "disagree": 0}, "on_each_pair's_order": {"agree": 1, "disagree": 0}, "mean_difference": 0.08, "mean_absolute_difference_as_percent_of_the_mean_size": 7.3, "mean_absolute_difference_in_changes_between_members_as_percent_of_their_mean_size": 47.1}, "optB88-vdW against rev-vdW-DF2": {"on_each_member's_sign": {"agree": 2, "disagree": 0}, "on_each_pair's_order": {"agree": 1, "disagree": 0}, "mean_difference": 0.1, "mean_absolute_difference_as_percent_of_the_mean_size": 9.2, "mean_absolute_difference_in_changes_between_members_as_percent_of_their_mean_size": 35.3}, "RPBE against rev-vdW-DF2": {"on_each_member's_sign": {"agree": 2, "disagree": 0}, "on_each_pair's_order": {"agree": 1, "disagree": 0}, "mean_difference": 0.08, "mean_absolute_difference_as_percent_of_the_mean_size": 7.3, "mean_absolute_difference_in_changes_between_members_as_percent_of_their_mean_size": 35.3}}}]}